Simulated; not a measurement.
{"formula": "MgCu2Zn", "space_group": "Fm-3m", "property": "optical response and colour of a metal", "method": {"name": "r²SCAN", "program": "dft", "known_error": "In our tests on 21 metals, its reflectance near 633 nm missed the measured one by 4 percentage points in the median, but by 19 to 28 in copper, TiN and AuAl₂, and in an earlier test by 38 in VN."}, "notes": ["The spectrum is that of independent particles, without local fields or spin–orbit coupling. The free electrons' damping isn't calculated, but taken as 0.1 eV. The transitions between bands are smeared by 0.1 eV, and their lifetimes, which would smooth peaks and dips, are left out.", "A reflectance is a flat surface's at normal incidence, and the colour is that of its mirror reflection in daylight. They and ε are means over polarisations. The film is free-standing and has that mean ε, and the sunlight is AM1.5G. The sphere is far smaller than the wavelength, and a value for a range is a mean over photon energy. The dip is the lowest clear local minimum from 390 to 750 nm, and its place is only rough.", "r²SCAN puts the filled d bands of Cu too high, so any transitions from them begin too low, in a true metal by some tenths of an eV.", "The lowest plasmon is taken as the first energy at which ε₁ rises through zero with an ε₂ under 2, or under 5 if that zero is sharp. The strongest peak of energy loss can lie far higher. Over 8 eV ε₁ often grazes zero, so the plasmon can be many eV wide, and another zero could have counted. Its energy hasn't been tested against measurement."], "caution": "The crystal's structure or ground state is in some doubt; see the notes after the results.", "structure": {"cell": {"a": 6.004}, "sites": [["Mg", "4a", 0, 0, 0], ["Cu", "8c", 0.25, 0.25, 0.25], ["Zn", "4b", 0.5, 0.5, 0.5]], "relaxed_in": "r²SCAN", "starting_structure": "a calculated one from the Alexandria database"}, "values": {"unscreened_plasma_energy_of_free_electrons_eV": 9.01, "lowest_plasmon_eV": 12.91, "interband_onset_eV": null, "reflectance_percent": {"450 nm": 54, "550 nm": 47, "633 nm": 84, "650 nm": 87}, "permittivity_at_633_nm": {"ε1": -11, "ε2": 3.5}, "dip_in_reflectance": {"wavelength_nm": 520, "reflectance_percent": 34}, "interband_ε2": {"0.5 eV": 50, "0.75 eV": 9.8, "1 eV": 3.7, "1.25 eV": 1.8, "1.5 eV": 1.0, "2 eV": 2.7, "3 eV": 17, "5 eV": 4.4}, "plasmonic_quality_−ε1/ε2_at_633_nm": 3.0, "colour_CIELAB": {"L*": 79, "a*": 29, "b*": 2, "C*": 29}, "sunlight_absorbed_by_an_opaque_piece_percent": 20, "daylight_through_a_10_nm_film_percent": 54, "absorption_of_a_small_sphere_in_water_um2_per_um3": {"400 to 700 nm": 21, "700 to 1350 nm": 0.75}, "mean_interband_ε2_from_800_to_2500_nm": 8.3}, "ground_state": {"method": "r²SCAN", "program": "dft", "energy_above_hull_meV_per_atom": 69, "magnetic_order": "none"}, "notes_on_the_results": {"notes": ["The mean ε₁ first rises through zero at 2.35 eV, but with an ε₂ of 6.3 that is too damped to count as a plasmon. The lowest zero that is sharp, or has little loss, is the plasmon at 12.91 eV.", "Up to 8 eV, the mean ε₂ of the transitions between bands has a local peak of 19 at 2.8 eV. It is already over 1 at 0.3 eV, the lowest energy that is looked at, so no onset is given. A clear window, in which it stays under 1 just above the plasmon, is looked for only where the plasmon lies under 5 eV.", "Between 0.5 and 5 eV, a small sphere of it in water absorbs with its most prominent peak at 2.21 eV, where its cross-section for each volume is 49 μm² per μm³ and ε is −3.9 + 4.8i. By 5 eV that cross-section has risen further, to 116. The sphere's plasmon needs ε₁ near −3.5 and a small ε₂.", "The remaining notes are on the crystal's structure and ground state.", "The crystal's relaxation moved far from the starting structure.", "The crystal's relaxation began in space group Pmmn with 8 atoms in the primitive cell, and ended within 0.03 Å of the higher symmetry of space group Fm-3m."]}, "run_times": {"this_property": ["r²SCAN single point with independent-particle optics (4 atoms, 10×10×10 k-mesh, 18 empty bands, k·p interpolation between the k-points): 3.3 min on 4 vCPUs (Intel Xeon)."]}}